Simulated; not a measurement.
{"formula": "BaAg2RuCl8", "space_group": "P-1", "property": "band gap", "method": {"name": "HSE06, without phonons or spin–orbit coupling", "program": "dft", "known_error": "In our one test on a magnet of a 4d or 5d metal HSE06's gap was about 2 eV wider than the measured one, and in 44 magnetic insulators of 3d metals it missed by 0.7 eV on average."}, "notes": ["Whether the gap is direct is judged in the zone of the magnetic cell, which is twice as large as the crystal's primitive cell and folds its bands.", "The remaining notes are on the crystal's structure and ground state.", "r²SCAN+rVV10 can choose the wrong magnetic order, or give one to a crystal that really has none."], "caution": "The crystal's structure or ground state is in some doubt; see the notes after the results.", "values": {"band_gap_eV": 0.89, "gap_type": "indirect, but nearly direct", "least_direct_gap_eV": 0.91}, "structure": {"cell": {"a": 6.313, "b": 6.152, "c": 8.403, "alpha": 62.67, "beta": 90.03, "gamma": 83.88}, "sites": [["Ag", "2i", 0.478, 0.2472, 0.2319], ["Ba", "1a", 0, 0, 0], ["Ru", "1b", 0, 0, 0.5], ["Cl", "2i", -0.0027, 0.3315, 0.2072], ["Cl", "2i", 0.1703, 0.2214, 0.6132], ["Cl", "2i", 0.3251, 0.8339, 0.4509], ["Cl", "2i", 0.4648, 0.715, 0.0861]], "relaxed_in": "r²SCAN+rVV10", "starting_structure": "a calculated one from the Alexandria database"}, "ground_state": {"method": "r²SCAN+rVV10", "program": "dft", "energy_above_hull_meV_per_atom": 47, "band_gap_eV": 0.23, "magnetic_order": "antiferromagnetic"}, "notes_on_the_results": {"notes": ["The remaining notes are on the crystal's structure and ground state.", "The crystal's relaxation moved far from the starting structure.", "The ground state leaves out spin–orbit coupling, which is strong on Ru, and can change or remove the moments, and with them the order and any gap."]}, "run_times": {"this_property": ["HSE06 single point with band energies, 3 runs (24 atoms, 18 k-points, spin-polarised): from 83 s (bands at 7 k-points) to 1.7 min (bands at 9 k-points) on 32 vCPUs (Intel Xeon), summing to 4.6 min.", "PBEsol+U single point, 2 runs (24 atoms, 6 k-points, spin-polarised): 18 to 19 s each on 4 vCPUs (Intel Xeon).", "PBEsol+U search for the lowest filling of the orbitals (24 atoms, 6 k-points, spin-polarised, light settings): 3.6 min on 4 vCPUs (Intel Xeon).", "Together these used 2.7 vCPU-hours."]}}